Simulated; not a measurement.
{"formula": "BaCaMnTe3", "space_group": "Cmcm", "property": "lattice thermal conductivity", "of": {"temperature_K": 300}, "method": {"name": "harmonic phonons by finite displacements in r²SCAN+rVV10", "program": "Our DFT code for the forces and phonopy 4.13 for the interpolation, with our own scripts for the force constants and sums", "known_error": "In our tests of r²SCAN, 11 of 136 crystals with a measured structure had an imaginary mode, and in 7 crystals whose lowest mode was at 20i to 73i cm⁻¹, VASP's lay within 9 cm⁻¹ of it."}, "notes": ["Its magnetic state has less symmetry than its space group, as has any distortion that comes with it, which can split modes, and where it makes two kinds of one named point, the softer is listed.", "Wavevectors q are in the reciprocal axes of the conventional cell. After ≡ comes the shortest equivalent one.", "The values leave out spin–orbit coupling.", "The remaining notes are on the crystal's structure and ground state.", "Without a U, the gap in r²SCAN+rVV10 of a compound with moments on an open d shell can be several times too narrow.", "With spin–orbit coupling a gap in r²SCAN+rVV10 is usually too narrow, so it needn't be nearer the real one than the gap without.", "r²SCAN+rVV10 can choose the wrong magnetic order, or give one to a crystal that really has none."], "caution": "The crystal's structure or ground state is in some doubt; see the notes after the results.", "structure": {"cell": {"a": 4.559, "b": 15.016, "c": 11.677}, "sites": [["Ba", "4c", 0, 0.2487, 0.25], ["Ca", "4a", 0, 0, 0], ["Mn", "4c", 0, 0.532, 0.25], ["Te", "4c", 0, 0.9273, 0.25], ["Te", "8f", 0, 0.3604, 0.565]], "relaxed_in": "r²SCAN+rVV10", "starting_structure": "a calculated one from the Open Quantum Materials Database"}, "values": {"conductivity_W_per_m_K": null}, "ground_state": {"method": "r²SCAN+rVV10", "program": "our DFT code", "energy_above_hull_meV_per_atom": 10, "magnetic_order": "antiferromagnetic"}, "notes_on_the_results": {"notes": ["No conductivity was calculated, since the Boltzmann equation needs every phonon to be real.", "There are imaginary modes at 1 of the 8 wavevectors that were calculated. The lowest calculated mode is 11i cm⁻¹ at the zone-boundary point q = (1, 0, 0) ≡ (0, 1, 0). It has 56% of its kinetic energy on Te and 33% on Ba, and moves the atoms mostly along c. Ba moves furthest. So the crystal would probably distort at 0 K, unless zero-point motion prevents it. Heat can make such a structure stable, which harmonic phonons can't show.", "The remaining notes are on the crystal's structure and ground state.", "The ground state's band edges weren't searched for again with spin–orbit coupling, so its gap with that may be too wide."]}, "run_times": {"this_property": ["Our DFT code, r²SCAN+rVV10 single point, 97 runs (spin-polarised): from 34 s (24 atoms, 32 k-points) to 2.2 min (48 atoms, 16 k-points) on 16 vCPUs (AMD EPYC), summing to 1.8 h.", "Our DFT code, PBEsol+U single point (24 atoms, 12 k-points, spin-polarised): 36 s on 4 vCPUs (AMD EPYC).", "Our DFT code, PBEsol+U single point (24 atoms, 60 k-points, spin-polarised): 25 s on 16 vCPUs (AMD EPYC).", "Our DFT code, PBEsol+U relaxation (24 atoms, 12 k-points, spin-polarised, 5 steps): 20 s on 16 vCPUs (AMD EPYC).", "Our DFT code, PBEsol+U single point with band energies, 2 runs (24 atoms, 60 k-points, spin-polarised): 47 s (bands at 26 k-points) and 97 s (bands at 63 k-points) on 16 vCPUs (AMD EPYC).", "Our DFT code, PBEsol+U DFPT permittivity and Born charges with their ground state (24 atoms, 36 k-points, further k-points of its own for the field's response, spin-polarised): 4.2 min on 16 vCPUs (AMD EPYC).", "phonopy, phonon spectrum and thermal properties from given force constants (12 atoms): 3 s on 4 vCPUs (AMD EPYC).", "phonopy, phonon density of states from given force constants (12 atoms): 2 s on 4 vCPUs (AMD EPYC).", "Together these used 30 vCPU-hours."]}}